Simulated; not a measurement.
{"material": "amorphous SiO₂/largely crystalline HfO₂ with an oxide layer of 50% In and 50% Li", "family": "dipole layers between amorphous silica and largely crystalline hafnia", "design": {"dopant": "Li", "codopant": "In", "share": 50}, "added_cations_1e14_per_cm2": {"In": 3.63, "Li": 3.63}, "method": "Learned potentials made this structure. NEP89 quenched the two films, and PET-MAD relaxed them, and then, with every mass set to 25 u, melted the middle of the stack at 5000 K, held it at 3200 K for 4.5 ps, cooled it to 1400 K in 9 ps and then to 100 K, and relaxed it. r²SCAN at 500 eV (PAW, Γ point, dipole correction) then relaxed it for up to 12 steps, towards 0.12 eV/Å. Atoms tagged 0 stayed where the potentials put them, and those tagged 2 moved as one body. The undoped stacks' and crystalline oxides' values were calculated beforehand in the DFT code, with the same PAW files. A threshold shift is the vacuum step of a blank, which is the same stack with a layer of HfO₂, less this stack's.", "check_against_measurements": "This method missed its check: for six elements, differences between mean shifts were 0.32 V off, where 0.25 was allowed and predicting no change gives 0.44. That supports a large change's direction, and not its size. The other quantities are unchecked. No measured shift was compared for In. No measured shift was compared for Li.", "limits": "There is no silicon channel, gate metal or fixed charge, and the layer was put at the interface by hand. The potentials have no explicit long-range electrostatics. PET-MAD's energies favour large dipoles more than r²SCAN's do, so it probably exaggerates differences between layers. The slab's free faces can set its gap. The melt's height is fixed by an assumed volume for each oxide, which the added thickness mostly repeats.", "note": "This is one small glass. Its step scatters from glass to glass by 0.6 to 1.2 V, depending on the layer, so only the mean of many is a prediction. A state's shares are as the DFT code divides it among the atoms, and another division would give other shares.", "zero_of_the_shifts": "The blank only adds HfO₂ to HfO₂, which should shift nothing, yet its vacuum step lies 0.26 ± 0.05 V from that of the stack with no layer, for an unknown cause. So the zero of these shifts is unsure by about that much, and those from the blank were mostly more negative than the measured ones.", "threshold_shift_of_all_cells_V": {"mean": -0.662, "standard_error": 0.074, "cells": 127, "mean_from_the_stack_with_no_layer": -0.394}, "r2SCAN": {"vacuum_step_hafnia_less_silica_eV": -1.678, "slab_gap_eV": 3.207, "highest_filled_state_shares": {"Si": 0.02, "O": 0.96, "Hf": 0.0, "Li": 0.01, "In": 0.01}, "lowest_empty_state_shares": {"Si": 0.05, "O": 0.55, "Hf": 0.06, "Li": 0.02, "In": 0.31}, "threshold_shift_V": 0.438, "largest_force_left_eV_per_angstrom": 0.09, "dopants": {"In": {"effective_coordination_number": 4.29, "oxygen_bond_angstrom": 2.089, "share_of_its_oxygens_on_Si": 0.78, "share_of_its_oxygens_on_Hf": 0.39}, "Li": {"effective_coordination_number": 2.94, "oxygen_bond_angstrom": 1.963, "share_of_its_oxygens_on_Si": 1.0, "share_of_its_oxygens_on_Hf": 0.27}}, "Si_O_Si_bridges": 36, "oxygens_on_one_Si": 24, "O_O_bonds": 0}, "structure_from_the_learned_potentials": {"cell_angstrom": [10.5, 10.5, 28.0], "elements": "Si Si O O O O Si Si O Si Si Si O O Si O O O O O Si Si Si O Si Si O O Si Si O Si O O O O O Si Si O O O O O O O O O O O Si O Si O O O Si O O O Si O O O O O O O O Si Si O O O O O Hf Hf Hf O O O Hf O O O O O Hf O Hf O Hf O O O O Hf O O Hf O Hf Hf Hf O O Hf Hf O Hf O O O O O Hf O O O O O Hf Hf Hf O Hf O Hf O O O O O O Hf O O O O O Hf O Hf O O O O Li In Li O O O In In In O Li Li", "tags": "1110111010001000001010101001111100010000111001100100101001011110011001011121111112121222212121211222122211121122221211122121211222111122222211211111111111111111", "positions_angstrom": [[0.631, 0.27, 12.921], [8.139, 1.081, 9.065], [1.781, 5.626, 9.437], [2.651, 1.291, 7.084], [0.127, 9.424, 12.146], [5.143, 4.56, 13.595], [9.469, 8.352, 12.596], [8.625, 1.405, 5.974], [4.573, 9.308, 13.391], [2.862, 2.906, 7.014], [1.826, 6.92, 8.367], [10.411, 3.842, 5.924], [3.233, 9.213, 11.122], [6.499, 3.457, 7.247], [7.624, 4.631, 7.292], [4.256, 3.054, 6.093], [7.015, 5.874, 6.468], [8.949, 10.359, 5.552], [2.335, 7.85, 13.326], [7.37, 8.236, 5.426], [0.87, 4.362, 14.491], [3.783, 0.12, 7.121], [2.23, 4.035, 9.701], [3.461, 9.398, 6.09], [3.06, 9.18, 12.751], [7.291, 8.768, 8.632], [8.755, 1.414, 7.617], [6.033, 0.547, 17.027], [7.66, 3.093, 18.367], [7.789, 3.896, 10.19], [7.596, 2.649, 16.764], [6.5, 1.723, 15.919], [2.096, 7.242, 5.221], [6.136, 8.044, 7.742], [7.091, 1.838, 5.488], [10.166, 3.26, 14.317], [9.135, 4.276, 6.837], [0.604, 6.722, 5.708], [6.324, 7.329, 6.278], [3.176, 3.6, 8.473], [0.491, 1.559, 11.919], [0.425, 5.716, 15.28], [7.419, 2.36, 9.742], [7.843, 4.937, 8.855], [9.776, 2.42, 5.342], [7.294, 8.085, 10.076], [1.677, 8.317, 9.18], [1.421, 3.504, 6.507], [3.222, 7.095, 7.544], [4.958, 4.665, 17.207], [3.409, 7.758, 6.066], [8.639, 8.682, 7.673], [5.884, 5.893, 14.103], [4.869, 7.239, 5.557], [6.827, 9.004, 15.514], [10.0, 7.893, 5.443], [8.78, 8.806, 6.024], [1.626, 0.383, 9.838], [7.026, 10.352, 8.88], [6.599, 4.591, 11.033], [0.513, 1.477, 10.256], [6.45, 6.884, 12.952], [0.954, 2.955, 9.72], [5.224, 0.85, 6.897], [3.758, 9.966, 8.582], [9.157, 4.063, 11.024], [2.312, 3.672, 15.01], [0.204, 5.249, 5.088], [0.657, 6.54, 7.325], [2.584, 9.591, 9.674], [5.748, 2.313, 6.376], [9.538, 0.887, 9.906], [2.199, 0.004, 13.243], [8.706, 0.159, 16.781], [7.836, 2.546, 22.907], [6.101, 9.592, 19.222], [6.66, 5.941, 17.288], [3.499, 3.059, 16.587], [4.5, 7.92, 18.952], [8.846, 9.512, 19.033], [0.556, 0.898, 17.031], [2.586, 6.051, 22.901], [10.106, 7.847, 18.638], [10.278, 2.549, 22.85], [9.742, 8.082, 14.239], [7.838, 6.045, 22.902], [2.58, 9.55, 22.904], [10.232, 7.802, 20.893], [8.983, 7.798, 22.48], [8.275, 7.403, 17.631], [6.396, 9.546, 21.38], [1.007, 2.334, 19.336], [8.984, 0.795, 22.482], [10.222, 3.495, 16.838], [7.509, 4.293, 21.09], [4.694, 6.722, 14.884], [0.627, 8.35, 16.955], [3.73, 0.798, 22.48], [4.982, 0.796, 20.895], [7.511, 0.794, 21.094], [2.017, 9.994, 17.354], [4.982, 7.796, 20.893], [3.73, 7.799, 22.477], [3.732, 4.298, 22.481], [9.998, 0.704, 18.809], [3.296, 1.075, 17.005], [5.153, 2.479, 15.563], [1.146, 6.051, 21.374], [7.348, 9.312, 17.594], [9.011, 2.456, 18.941], [6.396, 6.045, 21.379], [7.51, 7.798, 21.092], [4.982, 4.297, 20.897], [10.233, 0.798, 20.894], [3.534, 9.706, 18.736], [10.279, 6.05, 22.847], [0.426, 4.068, 18.547], [7.559, 1.361, 14.731], [3.982, 2.693, 18.733], [2.26, 7.802, 21.086], [2.261, 0.801, 21.088], [10.247, 0.538, 14.273], [6.395, 2.544, 21.38], [9.597, 1.943, 15.816], [1.144, 9.551, 21.375], [6.441, 2.414, 19.189], [4.778, 0.887, 18.681], [10.274, 9.551, 22.849], [1.147, 2.55, 21.376], [2.585, 2.55, 22.906], [0.402, 6.066, 19.122], [1.262, 4.797, 12.954], [5.794, 6.12, 19.236], [5.579, 7.845, 17.256], [5.021, 9.546, 22.847], [8.983, 4.295, 22.477], [5.027, 2.546, 22.854], [5.029, 6.05, 22.853], [7.831, 9.547, 22.912], [2.261, 4.3, 21.09], [0.912, 9.604, 19.158], [4.066, 4.745, 19.005], [10.233, 4.296, 20.891], [4.852, 8.579, 15.264], [7.85, 4.681, 18.255], [9.419, 6.965, 11.801], [7.052, 5.685, 15.278], [2.295, 4.279, 17.824], [10.486, 5.416, 11.423], [3.302, 4.44, 12.886], [6.276, 8.775, 12.345], [8.084, 9.213, 12.65], [3.177, 6.522, 18.968], [2.993, 8.857, 15.983], [7.463, 6.406, 11.179], [1.225, 7.628, 15.055], [8.398, 9.902, 14.584], [3.109, 3.86, 11.005], [8.998, 6.299, 14.988], [9.849, 3.086, 12.429]]}, "structure_after_r2SCAN": {"cell_angstrom": [10.5, 10.5, 28.0], "elements": "Si Si O O O O Si Si O Si Si Si O O Si O O O O O Si Si Si O Si Si O O Si Si O Si O O O O O Si Si O O O O O O O O O O O Si O Si O O O Si O O O Si O O O O O O O O Si Si O O O O O Hf Hf Hf O O O Hf O O O O O Hf O Hf O Hf O O O O Hf O O Hf O Hf Hf Hf O O Hf Hf O Hf O O O O O Hf O O O O O Hf Hf Hf O Hf O Hf O O O O O O Hf O O O O O Hf O Hf O O O O Li In Li O O O In In In O Li Li", "tags": "1110111010001000001010101001111100010000111001100100101001011110011001011121111112121222212121211222122211121122221211122121211222111122222211211111111111111111", "positions_angstrom": [[0.526, 0.458, 12.878], [8.123, 1.092, 9.061], [1.792, 5.641, 9.434], [2.651, 1.291, 7.084], [0.022, 9.597, 12.137], [5.0, 4.87, 13.56], [9.323, 8.569, 12.593], [8.625, 1.405, 5.974], [4.483, 9.573, 13.329], [2.862, 2.906, 7.014], [1.826, 6.92, 8.367], [10.411, 3.842, 5.924], [3.157, 9.298, 11.108], [6.499, 3.457, 7.247], [7.624, 4.631, 7.292], [4.256, 3.054, 6.093], [7.015, 5.874, 6.468], [8.949, 10.359, 5.552], [2.274, 8.065, 13.362], [7.37, 8.236, 5.426], [0.741, 4.701, 14.365], [3.783, 0.12, 7.121], [2.185, 4.035, 9.672], [3.461, 9.398, 6.09], [2.97, 9.377, 12.726], [7.291, 8.768, 8.632], [8.755, 1.414, 7.617], [5.858, 0.941, 16.954], [7.442, 3.496, 18.274], [7.755, 3.943, 10.193], [7.397, 3.051, 16.676], [6.334, 2.099, 15.833], [2.096, 7.242, 5.221], [6.136, 8.044, 7.742], [7.091, 1.838, 5.488], [10.069, 3.569, 14.212], [9.135, 4.276, 6.837], [0.604, 6.722, 5.708], [6.324, 7.329, 6.278], [3.176, 3.6, 8.473], [0.441, 1.709, 11.831], [0.287, 6.027, 15.181], [7.442, 2.388, 9.758], [7.843, 4.937, 8.855], [9.776, 2.42, 5.342], [7.292, 8.1, 10.077], [1.661, 8.333, 9.159], [1.421, 3.504, 6.507], [3.222, 7.095, 7.544], [4.776, 5.066, 17.12], [3.409, 7.758, 6.066], [8.639, 8.682, 7.673], [5.763, 6.19, 14.066], [4.869, 7.239, 5.557], [6.674, 9.391, 15.452], [10.0, 7.893, 5.443], [8.78, 8.806, 6.024], [1.597, 0.428, 9.783], [7.026, 10.352, 8.88], [6.538, 4.62, 11.016], [0.479, 1.52, 10.18], [6.341, 7.109, 12.867], [0.885, 2.988, 9.596], [5.224, 0.85, 6.897], [3.758, 9.966, 8.582], [9.11, 4.224, 11.025], [2.179, 4.008, 14.887], [0.204, 5.249, 5.088], [0.657, 6.54, 7.325], [2.546, 9.628, 9.64], [5.748, 2.313, 6.376], [9.522, 0.875, 9.885], [2.095, 0.201, 13.199], [8.538, 0.571, 16.737], [7.584, 2.984, 22.814], [5.881, 10.017, 19.142], [6.473, 6.347, 17.207], [3.339, 3.431, 16.492], [4.285, 8.336, 18.856], [8.631, 9.933, 18.975], [0.39, 1.298, 16.926], [2.334, 6.489, 22.808], [9.891, 8.265, 18.564], [10.025, 2.987, 22.757], [9.572, 8.394, 14.249], [7.586, 6.483, 22.809], [2.327, 9.988, 22.812], [9.979, 8.24, 20.8], [8.73, 8.236, 22.387], [8.09, 7.806, 17.566], [6.143, 9.984, 21.287], [0.776, 2.773, 19.233], [8.731, 1.233, 22.389], [9.992, 3.867, 16.758], [7.256, 4.731, 20.998], [4.625, 7.053, 14.877], [0.454, 8.731, 16.897], [3.477, 1.235, 22.387], [4.729, 1.234, 20.802], [7.258, 1.232, 21.001], [1.832, 10.386, 17.279], [4.73, 8.233, 20.8], [3.477, 8.237, 22.384], [3.48, 4.736, 22.389], [9.785, 1.123, 18.704], [3.134, 1.448, 16.908], [4.983, 2.852, 15.476], [0.894, 6.489, 21.281], [7.166, 9.727, 17.533], [8.758, 2.832, 18.882], [6.144, 6.483, 21.286], [7.257, 8.235, 20.999], [4.729, 4.734, 20.804], [9.981, 1.235, 20.801], [3.314, 10.121, 18.687], [10.026, 6.488, 22.754], [0.238, 4.496, 18.424], [7.406, 1.717, 14.66], [3.755, 3.1, 18.619], [2.007, 8.239, 20.993], [2.009, 1.238, 20.996], [10.114, 0.822, 14.188], [6.142, 2.981, 21.287], [9.431, 2.309, 15.717], [0.891, 9.988, 21.282], [6.196, 2.858, 19.091], [4.57, 1.295, 18.589], [10.021, 9.988, 22.757], [0.894, 2.987, 21.284], [2.332, 2.988, 22.813], [0.191, 6.489, 19.04], [1.161, 5.122, 12.837], [5.578, 6.544, 19.148], [5.416, 8.258, 17.196], [4.768, 9.984, 22.755], [8.73, 4.732, 22.385], [4.774, 2.984, 22.761], [4.776, 6.488, 22.76], [7.579, 9.984, 22.82], [2.008, 4.737, 20.998], [0.695, 10.035, 19.071], [3.852, 5.162, 18.892], [9.98, 4.733, 20.799], [4.707, 8.922, 15.221], [7.644, 5.085, 18.177], [9.311, 7.128, 11.895], [6.943, 5.991, 15.226], [2.101, 4.698, 17.696], [10.424, 5.646, 11.38], [3.188, 4.661, 12.814], [6.173, 8.952, 12.171], [7.96, 9.463, 12.568], [2.964, 6.942, 18.857], [2.85, 9.213, 15.961], [7.421, 6.432, 11.213], [1.072, 7.952, 15.031], [8.228, 10.247, 14.473], [2.962, 3.81, 11.037], [8.862, 6.596, 14.916], [9.862, 3.247, 12.355]]}, "run_times": ["melt and quench of 2 cells with the learned potential PET-MAD, 64 runs (160 atoms): 4,083 to 8,524 s each on 4 vCPUs (AMD EPYC).", "r²SCAN relaxation, 127 runs (160 atoms): 105 to 904 s each on 16 vCPUs (AMD EPYC, Intel Xeon).", "HSE06 single point, 4 runs (160 atoms): 442 to 1,433 s each on 16 vCPUs (AMD EPYC, Intel Xeon)."]}